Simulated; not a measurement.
{"formula": "Y2FeZnC", "space_group": "P4/mmm", "property": "plasma frequency and Fermi velocity", "method": {"name": "r²SCAN", "program": "The DFT code and BoltzTraP2 26.3.1", "known_error": "In our tests on 28 metals, its plasma frequencies missed the measured ones by 13% in the median and were mostly too high, most of all in the magnets Fe and FeSn, at 1.7 and 2.6 times the measured."}, "notes": ["BoltzTraP2 interpolated the bands from 715 irreducible k-points. The sums over the Fermi surface are at 300 K, without spin–orbit coupling. The plasma frequency is Drude's, unscreened. All electrons are taken to have one mean free path λ, which isn't calculated. Correlations that make electrons heavier are left out.", "These are the figures of the magnetic order that is given, and can change much with that order.", "The remaining notes are on the crystal's structure and ground state.", "r²SCAN can give a metal moments that are too large, or that the real one lacks, and can choose the wrong order."], "values": {"plasma_frequency_eV": 2.64, "rms_fermi_velocity_1e5_m_per_s": 2.83, "resistivity_times_mean_free_path_1e-16_ohm_m2": 22.8, "lowest_plasma_frequency_eV": 2.11, "highest_plasma_frequency_eV": 2.86, "resistivity_times_mean_free_path_along_best_axis_1e-16_ohm_m2": 19.6, "resistivity_times_mean_free_path_along_worst_axis_1e-16_ohm_m2": 34.2}, "structure": {"cell": {"a": 4.969, "c": 3.722}, "sites": [["Y", "2e", 0, 0.5, 0.5], ["Fe", "1a", 0, 0, 0], ["Zn", "1c", 0.5, 0.5, 0], ["C", "1b", 0, 0, 0.5]], "relaxed_in": "r²SCAN", "starting_structure": "a calculated one from the Alexandria database"}, "ground_state": {"method": "r²SCAN", "program": "dft", "energy_above_hull_meV_per_atom": 0, "magnetic_order": "antiferromagnetic"}, "notes_on_the_results": {"notes": ["The plasma frequency is 2.86 eV in the ab plane and 2.11 along c, with a root mean square of 2.64. On their own k-mesh, these sums have 0.61 states per eV and atom at the Fermi level.", "The resistivity times λ is 19.6 × 10⁻¹⁶ Ω m² in the ab plane and 34.2 along c, with a harmonic mean of 22.8."]}, "run_times": {"this_property": ["r²SCAN single point with band energies, 7 runs (10 atoms, 512 k-points, spin-polarised): from 12 s (bands at 50 k-points) to 36 s (bands at 715 k-points) on 16 vCPUs (AMD EPYC), summing to 3.0 min.", "BoltzTraP2, band interpolation and Boltzmann transport, 4 runs (10 atoms): from 3 s (10 bands, 50 irreducible k-points) to 7 s (12 bands, 715 irreducible k-points) on 4 vCPUs (AMD EPYC), summing to 19 s.", "Together these used 50 vCPU-minutes."]}}